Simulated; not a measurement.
{"formula": "CsKSiTe2Se", "space_group": "C2/m", "property": "relaxed structure and formation energy", "method": {"name": "r²SCAN+rVV10", "program": "dft"}, "notes": ["A learned potential took the relaxation's first steps, and DFT finished it. No distortion of lower symmetry was looked for, except any that an order of spins or orbitals brings, so the crystal may be unstable against one.", "The values with spin–orbit coupling rest on a further run, with no atom moved. All the others leave it out.", "The hull is built from a list of measured and predicted phases of these elements, in the same method. Most of those were relaxed by a learned potential and then loosely by DFT, which in a few left the potential's cell as it was.", "A label such as Te1 counts that element's sites, in the structure's order.", "Our list of phases has no other structure of this formula, so none was compared.", "Without spin–orbit coupling, a narrow gap in r²SCAN+rVV10 of a compound of Sb, Te, Hg or Tl can be too wide as well as too narrow."], "structure": {"cell": {"a": 14.433, "b": 7.596, "c": 10.358, "beta": 125.69}, "sites": [["Cs", "4i", 0.179, 0, 0.8047], ["K", "4i", 0.4047, 0, 0.6317], ["Si", "4i", 0.1267, 0, 0.1963], ["Te", "4g", 0, 0.2486, 0], ["Te", "4i", 0.3157, 0, 0.2466], ["Se", "4i", 0.1257, 0, 0.4093]], "relaxed_in": "r²SCAN+rVV10", "before_relaxation": {"source": "a calculated one from the Open Quantum Materials Database", "space_group": "C2/m", "cell": {"a": 14.883, "b": 7.702, "c": 10.742, "beta": 126.48}, "sites": [["Cs", "4i", 0.1805, 0, 0.8059], ["K", "4i", 0.4002, 0, 0.6215], ["Si", "4i", 0.1238, 0, 0.1918], ["Te", "4g", 0, 0.249, 0], ["Te", "4i", 0.3107, 0, 0.2431], ["Se", "4i", 0.1229, 0, 0.3996]]}}, "values": {"formation_energy_eV_per_atom": -0.905, "energy_above_hull_meV_per_atom": 31, "cohesive_energy_eV_per_atom": 3.28, "band_gap_eV": 1.17, "gap_is_direct": false, "least_direct_gap_eV": 1.37, "density_g_per_cm3": 3.85, "volume_Å3_per_atom": 38.43, "magnetic_order": "none", "formation_energy_with_spin_orbit_eV_per_atom": -0.902, "band_gap_with_spin_orbit_eV": 1.16, "least_direct_gap_with_spin_orbit_eV": 1.35, "dimensions_of_bonding": 3, "is_polar": false, "nearest_neighbours_Å": {"Si–Se": 2.21, "Si–Te": 2.46, "K–Se": 3.27, "Cs–Se": 3.59}, "neighbours": {"Cs": "2 Se at 3.59 and 3.70 Å and 5 Te (1 at 3.78, 2 at 3.84 and 2 at 4.27 Å) [2 more Te at 4.52 Å]", "K": "3 Se (1 at 3.27 and 2 at 3.82 Å) and 4 Te (1 at 3.40, 1 at 3.46 and 2 at 3.74 Å)", "Si": "1 Se at 2.21 Å and 3 Te (1 at 2.46 and 2 at 2.59 Å) [SiSeTe₃ tetrahedron, angles 94 to 116°]", "Te1": "2 Si at 2.59 Å (86° apart), 2 K at 3.74 Å and 2 Cs at 4.27 Å", "Te2": "1 Si at 2.46 Å, 2 K at 3.40 and 3.46 Å and 3 Cs (1 at 3.78 and 2 at 3.84 Å)", "Se": "1 Si at 2.21 Å, 3 K (1 at 3.27 and 2 at 3.82 Å) and 2 Cs at 3.59 and 3.70 Å"}, "shortest_distances_of_other_pairs_Å": {"Si–Si": 3.54, "K–Si": 3.91}, "lowest_mixture_of_other_formulas": [{"formula": "K3SiTe3", "space_group": "C2/m", "share_of_atoms": 0.389, "formation_energy_eV_per_atom": -0.974, "structure_is_from": "the Materials Project"}, {"formula": "Cs2SiTeSe2", "space_group": "C2/m", "share_of_atoms": 0.222, "formation_energy_eV_per_atom": -1.074, "structure_is_from": "OQMD"}, {"formula": "Cs2Si2Se5", "space_group": "C2/c", "share_of_atoms": 0.167, "formation_energy_eV_per_atom": -1.002, "structure_is_from": "the Materials Project"}, {"formula": "Cs2SiTe4", "space_group": "C2/m", "share_of_atoms": 0.13, "formation_energy_eV_per_atom": -0.753, "structure_is_by_analogy": true}, {"formula": "CsSiTe3", "space_group": "Cc", "share_of_atoms": 0.093, "formation_energy_eV_per_atom": -0.579, "structure_is_from": "the Materials Project"}], "energy_above_that_mixture_meV_per_atom": 31}, "notes_on_the_results": {"notes": ["Through its 3 Te and 1 Se, Si shares an edge with 1 Si. That count leaves out Cs and K.", "The formation energy is relative to bcc Cs, bcc K, diamond Si, trigonal Te and trigonal Se.", "No moments survive from a start with parallel spins.", "The band gap is indirect, from Γ to the zone-boundary point k = (1, 0, −0.5). The least direct gap lies at a point near k = (0.3, 0, −0.07). Here k is in the reciprocal axes of the conventional cell."], "on_the_method": {"known_error": "On compounds with a large volume per atom in our tests, it missed measured formation enthalpies by 0.06 eV per atom and volumes by 1.7% on average. Its competing phases and elements may have used any of our builds. Put on one zero, their energies agreed within 0.13 meV per atom in nine of ten, but about one magnetic run in fifty ended in another state."}}, "run_times": {"relaxation_and_ground_state": ["The learned potential PET-MAD, first guess at the structure, which DFT may not use (12 atoms): 8 s on 4 vCPUs (AMD EPYC).", "r²SCAN+rVV10 single point, 2 runs (12 atoms): 10 s (16 k-points) and 21 s (24 k-points, spin-polarised) on 4 vCPUs (Intel Xeon).", "r²SCAN+rVV10 relaxation, 2 runs (12 atoms): 12 s (96 k-points, 2 steps) and 16 s (24 k-points, 8 steps) on 16 vCPUs (Intel Xeon).", "r²SCAN+rVV10 single point with band energies, 2 runs (12 atoms, 24 k-points): 9 s (bands at 32 k-points) and 14 s (bands at 65 k-points) on 16 vCPUs (Intel Xeon).", "r²SCAN+rVV10+SOC single point with band energies (12 atoms, 16 k-points, bands at 10 k-points): 12 s on 16 vCPUs (Intel Xeon).", "Together these used 19 vCPU-minutes."]}}